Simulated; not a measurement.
{"formula": "V4WFe5", "space_group": "P4/mmm", "property": "magnetic ground state among collinear orders", "method": {"name": "r²SCAN", "program": "dft", "known_error": "On metals of V to Ni other than oxides and halides in our tests, it told rightly whether a magnet has a net moment or is an antiferromagnet in 82 of 96, made strong magnets' net moments 14% too large on average, and gave moments to 13 of 22 that have no magnetic order. Its competing phases and elements may have used any of our builds. Put on one zero, their energies agreed within 0.13 meV per atom in nine of ten, but about one magnetic run in fifty ended in another state."}, "notes": ["The moments are spins alone, and a site's is that within a sphere whose radius is about 0.4 of its atom's shortest bond.", "A label such as V1 counts that element's sites, in the structure's order.", "The values with spin–orbit coupling rest on a further run, with no atom moved and the spins started along c. All the others leave it out.", "The polarisation is averaged over about 0.1 eV.", "Moments that are too large can reverse the polarisation's sign, as they do in iron.", "r²SCAN puts the magnetic metals Cr, Fe and Co too low in energy beside many of their compounds, so one that has been made can seem unstable, most of all where that element is among its competing phases.", "In our tests r²SCAN made most magnetic metals' net moments too large, a few by over half. A weak moment can be several times too large, and even a large one may not be real."], "caution": "Some of these results are doubtful; see the notes after them.", "values": {"magnetic_order": "ferrimagnetic", "kind_of_order_is_decided_in_this_method": true, "net_moment_μB_per_formula_unit": 5.51, "magnetisation_T": 0.5, "site_moments_μB": {"V1": -1.22, "V2": -1.36, "W": -0.07, "Fe1": 2.48, "Fe2": 2.44, "Fe3": 2.46}, "spin_polarisation_at_fermi_level_percent": 34, "with_spin_orbit": {"sizes_of_spin_moments_μB": {"V": {"from": 1.22, "to": 1.34}, "Fe": 2.44}, "net_spin_moment_μB_per_formula_unit": 5.5}, "without_it_on_the_same_k_points": {"sizes_of_spin_moments_μB": {"V": {"from": 1.22, "to": 1.35}, "Fe": 2.45}, "net_spin_moment_μB_per_formula_unit": 5.52}, "list_of_orders": [{"order": "the ground state's order (spins opposed in all of the Fe2–V1 pairs at 2.51 Å, all of the Fe3–V1 pairs at 2.55 Å, all of the Fe1–V2 pairs at 2.55 Å, none of the Fe1–Fe3 pairs at 2.93 Å and none of the Fe2–Fe2 pairs at 3.19 Å)", "energy_meV_per_magnetic_atom": 0}, {"order": "spins opposed in all of the Fe2–V1 pairs at 2.51 Å, all of the Fe3–V1 pairs at 2.55 Å, all of the Fe1–V2 pairs at 2.55 Å, none of the Fe1–Fe3 pairs at 2.93 Å and all of the Fe2–Fe2 pairs at 3.19 Å", "energy_meV_per_magnetic_atom": 21}, {"order": "spins opposed in half of the Fe2–V1 pairs at 2.51 Å, all of the Fe3–V1 pairs at 2.55 Å, all of the Fe1–V2 pairs at 2.55 Å, none of the Fe1–Fe3 pairs at 2.93 Å and all of the Fe2–Fe2 pairs at 3.19 Å", "energy_meV_per_magnetic_atom": 36}]}, "structure": {"cell": {"a": 2.948, "c": 14.799}, "sites": [["V", "2g", 0, 0, 0.2027], ["V", "2g", 0, 0, 0.4009], ["W", "1a", 0, 0, 0], ["Fe", "1d", 0.5, 0.5, 0.5], ["Fe", "2h", 0.5, 0.5, 0.1077], ["Fe", "2h", 0.5, 0.5, 0.3017]], "relaxed_in": "r²SCAN", "starting_structure": "a calculated one from the Alexandria database"}, "ground_state": {"method": "r²SCAN", "program": "dft", "energy_above_hull_meV_per_atom": 120}, "notes_on_the_results": {"notes": ["By their coarse meshes of k-points, the list's energies can be several meV off.", "Spins are opposed in all of the Fe2–V1 pairs at 2.51 Å and in all of the Fe1–V2 pairs at 2.55 Å.", "This is the lowest state found from 80 collinear starts. The list's distances and energies, per V or Fe atom, are from rougher runs with fewer k-points, on the structure relaxed from parallel spins. Some spins of a parallel start turned over by themselves, so there is no relaxed parallel state to compare with. The list leaves out further states, from +45 up."]}}